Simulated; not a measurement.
{"formula": "Ca2CrN3", "space_group": "P-1", "property": "surface energy and band edges", "of": {"face": "(0 0 1)", "termination": "N, with Ca at 0.57 Å beneath it as cut"}, "method": {"name": "r²SCAN on a slab, with HSE06 for the band edges that are marked so", "program": "dft", "known_error": "In our tests on ten faces, ionisation energies were on average 0.4 eV off in HSE06 and 0.8 in r²SCAN, and up to 1.1 and 1.7 too low (MgO), and seven faces' affinities 0.3 and 0.4 eV off on average, and up to 0.9 and 1.2; the surface energy is untested."}, "notes": ["The cut breaks 21.2 Ca–N (2.42 to 2.57 Å) bonds per nm², for the two new faces together.", "The slab is bare and stoichiometric. A learned potential (PET-OMat) chose its cut and starting positions, from which r²SCAN relaxed it, with its middle held. A reconstruction may have been missed."], "structure": {"cell": {"a": 5.528, "b": 5.698, "c": 6.299, "alpha": 72.66, "beta": 67.87, "gamma": 63.8}, "sites": [["Ca", "2i", 0.0882, 0.186, 0.1749], ["Ca", "2i", 0.3435, 0.5523, 0.3011], ["Cr", "2i", 0.3546, 0.0592, 0.6885], ["N", "2i", 0.1083, 0.3659, 0.7455], ["N", "2i", 0.3094, 0.9001, 0.4921], ["N", "2i", 0.406, 0.8289, 0.9248]], "relaxed_in": "r²SCAN", "starting_structure": "a measured one from the Crystallography Open Database", "slab": {"atoms": 36, "thickness_A": 17.3, "surface_cell": {"a": 5.53, "b": 5.7, "gamma": 63.8}}}, "values": {"surface_energy_J_per_m2": 1.08, "ionisation_energy_eV": 4.03, "electron_affinity_eV": 3.01, "ionisation_energy_hse06_eV": 4.66, "electron_affinity_hse06_eV": 2.61, "gap_at_face_eV": 1.02, "tensile_surface_stress_averaged_over_directions_N_per_m": 0.8, "outer_atoms_move_out_from_slab_middle_A": {"N": -0.08}}, "ground_state": {"method": "r²SCAN", "program": "dft", "energy_above_hull_meV_per_atom": 0, "magnetic_order": "none"}, "notes_on_the_results": {"notes": ["The remaining notes are on the crystal's structure and ground state.", "At its size, the gap in r²SCAN is typically 20 to 40% too narrow, by our tests, and can be under half the real one."]}, "run_times": {"this_property": ["The learned potential PET-OMat, first guess at the structure, which DFT may not use (12 atoms): 9 s on 4 vCPUs (AMD EPYC).", "The learned potential PET-OMat, screening and relaxations of candidate slabs, 3 runs (at most 128 atoms): from 75 s (1 face) to 13 min (17 faces) on 16 vCPUs (AMD EPYC), summing to 16 min.", "r²SCAN relaxation in a fixed cell, 6 runs (cell with vacuum): from 16 s (36 atoms, 9 k-points, 7 steps) to 45 s (60 atoms, 16 k-points, 6 steps) on 16 vCPUs (AMD EPYC), summing to 2.5 min.", "r²SCAN single point, 9 runs: from 8 s (12 atoms, 200 k-points) to 44 s (60 atoms, 25 k-points, cell with vacuum) on 16 vCPUs (AMD EPYC), summing to 3.0 min.", "r²SCAN single point, 3 runs: from 14 s (12 atoms, 80 k-points) to 34 s (24 atoms, 16 k-points, cell with vacuum) on 4 vCPUs (AMD EPYC), summing to 65 s.", "r²SCAN single point with band energies, 3 runs (cell with vacuum): from 42 s (36 atoms, 16 k-points, bands at 38 k-points) to 77 s (60 atoms, 25 k-points, bands at 29 k-points) on 16 vCPUs (AMD EPYC), summing to 2.7 min.", "r²SCAN single point with band energies, 2 runs (12 atoms, bands at 1 k-point): 11 s (48 k-points) and 16 s (100 k-points) on 4 vCPUs (AMD EPYC).", "HSE06 single point with band energies (12 atoms, 100 k-points, bands at 5 k-points): 18 s on 16 vCPUs (AMD EPYC).", "HSE06 single point, 3 runs (9 k-points, cell with vacuum): from 28 s (24 atoms) to 56 s (36 atoms) on 16 vCPUs (AMD EPYC), summing to 2.2 min.", "Together these used 7.2 vCPU-hours.", "These runs were for 3 cuts of its faces together."]}}